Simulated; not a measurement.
{"formula": "InTaS2", "space_group": "P6_3/mmc", "property": "electron–phonon coupling and superconductivity", "method": {"name": "An attempt at harmonic phonons and their coupling to the electrons by linear response in r²SCAN, without spin–orbit coupling", "program": "dft", "known_error": "In our tests, several metals that have been made had an imaginary phonon in PBEsol, and of the 48 that didn't, three had one in r²SCAN."}, "notes": ["The second relaxation and the linear response have no dispersion forces."], "values": {"electron_phonon_coupling_lambda": null, "superconducting_temperature_K": null}, "structure": {"cell": {"a": 3.32, "c": 16.821}, "sites": [["In", "2a", 0, 0, 0], ["Ta", "2b", 0, 0, 0.25], ["S", "4f", "1/3", "2/3", 0.1572]], "relaxed_in": "r²SCAN+rVV10", "starting_structure": "a calculated one from the Materials Project"}, "ground_state": {"method": "r²SCAN+rVV10", "program": "dft", "energy_above_hull_meV_per_atom": 41, "magnetic_order": "none"}, "notes_on_the_results": {"notes": ["No value is given. In r²SCAN it has an imaginary harmonic phonon, of 3.2i meV at Γ. The crystal may distort, or be held by its atoms' own motion, or the functional may be wrong. A mode this small can also come from too few k-points. Over the two modes of that frequency, In has 61% of the atoms' mean square displacement, S 26% and Ta 13%. That displacement is 100% in the plane of a and b. Of the mean square motion between In and its nearest neighbours (S and In), 17% is along the bonds and the rest across them. For the linear response, the crystal was first relaxed again in r²SCAN, where its volume is 2.4% larger. Spin–orbit coupling is left out, which may matter with Ta.", "The remaining notes are on the crystal's structure and ground state.", "The crystal lies 41 meV per atom above another structure of this formula, one from the Materials Project in space group P-6m2."]}, "run_times": {"this_property": ["r²SCAN single point (8 atoms, 98 k-points): 6 s on 4 vCPUs (AMD EPYC).", "r²SCAN relaxation (8 atoms, 363 k-points, 6 steps): 16 s on 4 vCPUs (AMD EPYC).", "r²SCAN relaxation (8 atoms, 675 k-points, 5 steps): 9 s on 16 vCPUs (AMD EPYC).", "r²SCAN DFPT electron–phonon coupling with its ground state, Boltzmann resistivity and Eliashberg equations, stopped early after an imaginary phonon (8 atoms, 128 k-points, 16-point q-mesh): 1.7 min on 16 vCPUs (AMD EPYC).", "Together these used 31 vCPU-minutes."]}}